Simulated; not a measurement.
{"formula": "Ag3Bi3SnSe8", "space_group": "R-3m", "property": "Seebeck coefficient against doping and temperature", "of": {"carriers": "electrons"}, "method": {"name": "Boltzmann equation at a constant relaxation time, on HSE06's bands with spin–orbit coupling, as our own script fitted them to its levels and r²SCAN's", "program": "The DFT code and BoltzTraP2 26.3.1", "known_error": "In our tests on five undoped semimetals at 300 K, it had the wrong sign in two, and missed the measured coefficients by 8 to 79 μV/K, while it gave another, Fe₂VAl, a false gap of about 1 eV. In later tests with the DFT code on ScAs and WSi₂, whose bands overlap by over 1 eV, it had the right signs, and missed their small coefficients by up to 7 μV/K. In our tests on 16 doped crystals with gaps under 1 eV in r²SCAN, it missed 66 measured coefficients by 20 μV/K in the median, and nine in ten by under 70."}, "notes": ["BoltzTraP2 interpolated the bands from 524 k-points that symmetry leaves distinct, and misses further points near the edges by about 2 meV.", "Each mass is that of one parabolic band with as many electrons and the same conductivity or Seebeck coefficient. Those are of the electrons alone, and count the undoped crystal's own among them.", "The values without an axis are for grains of all orientations side by side.", "While one sign of carrier conducts, the coefficient depends on how the relaxation time changes with energy, and not on its length. The second set of values has scattering in proportion to the density of states, which in doped crystals missed measurements by more, nearly always falling short, and sometimes had the wrong sign.", "Doping only moves the Fermi level in the static crystal's bands, which is crude at 10²¹ per cm³. Phonon drag and polarons are left out, and whether the crystal can be so doped or so heated isn't calculated.", "The remaining notes are on the crystal's structure and ground state.", "r²SCAN+rVV10 puts Cu's and Ag's filled d levels too high, so such a compound's gap is typically 0.6 to 1.1 eV too narrow, and can close."], "caution": "Some of these results are doubtful; see the notes after them.", "structure": {"cell": {"a": 8.208, "c": 19.684}, "sites": [["Ag", "9d", 0.5, 0, 0.5], ["Bi", "9e", 0.5, 0, 0], ["Sn", "3a", 0, 0, 0], ["Se", "6c", 0, 0, 0.2458], ["Se", "18h", 0.1549, 0.8451, 0.0832]], "relaxed_in": "r²SCAN+rVV10", "starting_structure": "a calculated one from the Alexandria database"}, "values": {"net_doping_per_cm3": [1e+18, 1e+19, 1e+20, 1e+21], "seebeck_coefficient_microvolt_per_K": {"300 K": [-431, -239, -112, -25], "600 K": [-199, -353, -191, -53], "900 K": [54, -142, -236, -84]}, "seebeck_coefficient_with_scattering_by_density_of_states_microvolt_per_K": {"300 K": [-381, -188, -28, 10], "600 K": [-290, -264, -92, 4], "900 K": [-88, -186, -141, -13]}, "seebeck_coefficient_by_axis_microvolt_per_K": {"a": {"300 K": [-430, -238, -109, -22], "600 K": [-240, -350, -186, -49], "900 K": [13, -169, -231, -77]}, "c": {"300 K": [-444, -257, -146, -35], "600 K": [34, -384, -228, -73], "900 K": [210, -6, -267, -112]}}, "conductivity_over_relaxation_time_1e18_per_ohm_m_s": {"300 K": [0.07, 0.7, 6.8, 46], "600 K": [0.13, 0.66, 6.3, 41], "900 K": [0.96, 1.1, 5.3, 35]}, "conductivity_over_relaxation_time_by_axis_1e18_per_ohm_m_s": {"a": {"300 K": [0.097, 0.96, 9.2, 57], "600 K": [0.17, 0.88, 8.2, 50], "900 K": [1.1, 1.3, 6.9, 43]}, "c": {"300 K": [0.017, 0.17, 2.1, 24], "600 K": [0.058, 0.22, 2.3, 21], "900 K": [0.59, 0.55, 2.3, 19]}}, "undoped_seebeck_coefficient_microvolt_per_K": {"300 K": 169, "600 K": 83, "900 K": 79}, "undoped_seebeck_coefficient_with_scattering_by_density_of_states_microvolt_per_K": {"300 K": -192, "600 K": -131, "900 K": -71}, "undoped_seebeck_coefficient_by_axis_microvolt_per_K": {"a": {"300 K": 79, "600 K": 26, "900 K": 38}, "c": {"300 K": 606, "600 K": 326, "900 K": 232}}, "undoped_conductivity_over_relaxation_time_1e18_per_ohm_m_s": {"300 K": 0.00051, "600 K": 0.12, "900 K": 0.96}, "undoped_conductivity_over_relaxation_time_by_axis_1e18_per_ohm_m_s": {"a": {"300 K": 0.00063, "600 K": 0.14, "900 K": 1.1}, "c": {"300 K": 0.00026, "600 K": 0.066, "900 K": 0.6}}, "undoped_carriers_of_each_sign_per_cm3": {"300 K": 3000000000000000.0, "600 K": 8e+17, "900 K": 7.8e+18}, "fermi_level_above_the_conduction_band_bottom_eV": {"300 K": [-0.06, 0.0, 0.11, 0.33], "600 K": [-0.17, -0.07, 0.08, 0.31], "900 K": [-0.19, -0.15, 0.02, 0.28]}, "conductivity_mass_in_electron_masses": {"300 K": [0.4, 0.4, 0.41, 0.62], "600 K": [0.43, 0.43, 0.45, 0.69], "900 K": [0.51, 0.51, 0.53, 0.8]}, "seebeck_mass_in_electron_masses": {"300 K": [0.62, 0.62, 0.89, 0.82], "600 K": [0.82, 0.84, 0.96, 0.89], "900 K": [0.95, 0.95, 0.99, 0.98]}, "highest_power_factor_over_relaxation_time_1e10_W_per_m_K2_s": {"300 K": 11, "600 K": 26, "900 K": 37}, "doping_at_that_power_factor_per_cm3": {"300 K": 2e+20, "600 K": 2e+20, "900 K": 3e+20}, "seebeck_coefficient_at_that_power_factor_microvolt_per_K": {"300 K": -86, "600 K": -136, "900 K": -160}, "with_a_coefficient_of_at_least_100_microvolt_per_K": {"highest_power_factor_over_relaxation_time_1e10_W_per_m_K2_s": {"300 K": 10}, "doping_at_that_power_factor_per_cm3": {"300 K": 2e+20}, "seebeck_coefficient_at_that_power_factor_microvolt_per_K": {"300 K": -100}}, "gap_of_these_bands_eV": 0.45}, "ground_state": {"method": "r²SCAN+rVV10", "program": "dft", "energy_above_hull_meV_per_atom": 5, "magnetic_order": "none"}, "notes_on_the_results": {"notes": ["The bands are r²SCAN's, corrected by a fit to HSE06's own levels at 46 k-points. Near the edges the fit misses a point that is left out of it by about 6 meV, on average.", "The bands have a gap of 0.45 eV, against a gap of 0.08 eV in r²SCAN with spin–orbit coupling. HSE06 was made self-consistent on a thin k-mesh, which can widen a narrow gap by about 0.05 eV.", "Within 0.3 eV of their bottom, the conduction bands have minima at Γ (one valley), at Γ (one valley, 0.10 eV higher) and at the zone-boundary point k = (0.5, 0, 0.5) (3 valleys, 0.14 eV higher). Here k is in the reciprocal axes of the conventional cell. Valleys with a barrier of under 15 meV between them count as one.", "If the real crystal has a gap, even HSE06 may leave it too narrow or closed, since the structure was relaxed without one, which can move the bonds that set it.", "The undoped crystal's own electrons and holes change the coefficient by 10 μV/K or more up to 10¹⁸ per cm³ at 600 K and up to 10¹⁹ at 900 K, and the second set's often at heavier doping and lower temperature too. Those values, of which some even have their sign reversed, hang on the gap, and on giving electrons and holes the same relaxation time.", "The undoped values hang on the gap, and the coefficient above all on the assumption that electrons and holes have the same relaxation time. At 300, 600 and 900 K the two sets disagree even in its sign, so the bands alone don't settle it. At 300 K they hold only for a perfect crystal, since a real one's defects can outnumber so few carriers.", "The highest power factor is sought among the dopings of 10¹⁷ to 10²¹ per cm³ that give the coefficient the carriers' own sign, and leave the Fermi level within 0.5 eV of the gap. At 300 K its coefficient is under 100 μV/K in size, so the carriers' own conduction of heat would leave a poor thermoelectric."]}, "run_times": {"this_property": ["r²SCAN single point, 2 runs (15 atoms): 24 s (3×3×3 k-mesh) and 37 s (5×5×5 k-mesh) on 4 vCPUs (Intel Xeon).", "r²SCAN single point with band energies (15 atoms, 4×4×4 k-mesh, bands at 61 k-points): 20 s on 16 vCPUs (Intel Xeon).", "r²SCAN single point with band energies, 2 runs (15 atoms, 4×4×4 k-mesh): 28 s (bands at 19 k-points) and 28 s (bands at 15 k-points) on 4 vCPUs (Intel Xeon).", "r²SCAN+SOC single point with band energies, 13 runs (15 atoms, 4×4×4 k-mesh): from 22 s (bands at 4 k-points) to 1.7 min (bands at 61 k-points) on 16 vCPUs (Intel Xeon), summing to 14 min.", "Gaussian-process model of a hybrid's correction to the bands, 4 runs: 3 to 7 s each on 4 vCPUs (Intel Xeon), summing to 17 s.", "HSE06+SOC single point with band energies, 6 runs (15 atoms, 2×2×2 k-mesh, light settings): from 1.8 min (bands at 6 k-points) to 4.3 min (bands at 9 k-points) on 32 vCPUs (Intel Xeon), summing to 17 min.", "BoltzTraP2, band interpolation and Boltzmann transport (15 atoms, 10 bands, 524 irreducible k-points): 22 s on 4 vCPUs (Intel Xeon).", "BoltzTraP2, band interpolation and search for valleys (15 atoms, 10 bands, 524 irreducible k-points): 8 s on 4 vCPUs (Intel Xeon).", "Together these used 13 vCPU-hours."]}}